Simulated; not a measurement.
{"formula": "Mg2Pt3Zn2", "space_group": "C2/m", "property": "orbital make-up of the electronic states", "method": {"name": "r²SCAN, with Löwdin's projections of the states", "program": "our DFT code", "known_error": "In our tests on 61 crystals, our DFT code and VASP agreed within 0.05 eV on a centre and 1 point on a share nine times in ten, but another choice of orbitals often changes a share by 10 to 60% of itself, and typically moves a centre by 0.1 eV, or by 0.3 for an early metal's d and 0.7 for a metal's p."}, "notes": ["Our DFT code projects the states on free atoms' orbitals, made orthogonal by Löwdin's method, and our own script averages over energy, so counts and shares are approximate.", "A shell's centre is the mean energy of the middle 80% of its filled states, over all its element's atoms, and its marks are the means around their 10% and 90% points. Its count includes its share of the bonds, so a formally empty shell has one too.", "In our tests against measurement (in arXiv:1505.05245 and arXiv:2007.11150), r²SCAN put the d states of Zn and Cd 1.6 to 3.2 eV too high.", "Energies are from the Fermi level, and states are counted down to −12 eV, or −17 for Zn 3d. A shell may have gaps between its marks, so its centre is a mean and needn't be a level. Weight in a distant band can pull a mark far out, and the centre too.", "Densities of states are of both spins, and are converged to about 5%, except beside narrow peaks and in dips. Those at the Fermi level are averaged over about 0.1 eV, so beside a steep edge they take in its tail.", "These states are calculated without spin–orbit coupling, which would split Pt 5d."], "caution": "Some of these results are doubtful; see the notes after them.", "structure": {"cell": {"a": 7.605, "b": 4.405, "c": 7.302, "beta": 111.65}, "sites": [["Mg", "4i", 0.3891, 0, 0.1554], ["Pt", "2a", 0, 0, 0], ["Pt", "4i", 0.2441, 0, 0.7509], ["Zn", "4i", 0.1359, 0, 0.3842]], "relaxed_in": "r²SCAN", "starting_structure": "a calculated one from the Alexandria database"}, "values": {"filled_shells": {"Pt 5d": {"electrons_per_atom": 9.4, "centre_eV": -3.24, "lower_mark_eV": -5.1, "upper_mark_eV": -1.7}, "Zn 3d": {"electrons_per_atom": 10.0, "centre_eV": -7.14, "lower_mark_eV": -7.4, "upper_mark_eV": -6.4}}, "states_at_the_fermi_level_per_eV_per_atom": 0.3, "mean_states_per_eV_per_atom_in_ranges_from_the_fermi_level": {"−1.5 to 0 eV": 0.34, "−0.3 to 0 eV": 0.3, "0 to 0.3 eV": 0.34, "0 to 1.5 eV": 0.27}, "shares_at_the_fermi_level_percent": {"Pt 5d": 25, "Zn 3d": 1, "the rest": 74}, "states_at_the_fermi_level_per_eV_per_atom_of_its_element": {"Pt 5d": 0.17, "Zn 3d": 0.009}}, "ground_state": {"method": "r²SCAN", "program": "our DFT code", "energy_above_hull_meV_per_atom": 78, "magnetic_order": "none"}, "notes_on_the_results": {"notes": ["Within 1.5 eV of the Fermi level the density of states, per eV and atom and averaged over about 0.1 eV, is highest (0.76) at the lower end of that range. Within 1.5 eV of the Fermi level it is lowest (0.19) at +1.35 eV.", "The rest of the states lies in shells that aren't named, such as most elements' outer s, or in no orbital, as between the atoms. At the Fermi level it is so large that the named shells are a poor description. Most metals' empty p shells aren't projected on, so their neighbours' counts and shares take in part of that weight."]}, "run_times": {"this_property": ["Our DFT code, r²SCAN single point with density of states (7 atoms, 10×10×10 k-mesh, 18×18×18 k-mesh for the density of states): 51 s on 16 vCPUs (AMD EPYC)."]}}